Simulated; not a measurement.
{"material": "amorphous Ni₆₂Ti₃₈", "family": "amorphous metals", "design": {"base": "Ni", "second": "Ti", "second_percent": 38, "third": null, "third_percent": 0, "fourth": null, "fourth_percent": 0}, "nominal_atomic_percent": {"Ni": 62.0, "Ti": 38.0}, "method": "One cell of this glass, which learned potentials quenched from the melt and DFT then relaxed. One cell's values scatter about the glass's. So fast a quench leaves more disorder than a real glass has, and the composition may really crystallise or unmix. VASP then calculated the cells in r²SCAN at one k-point, without spin. A cell counts as relaxed if no force is over 0.15 eV/Å. A learned potential proposes how the ions follow a strain, and directions in which it slides are pinned. That can leave one cell's modulus a fifth too high. The moduli are Voigt's averages, an upper bound. Neighbours are counted within the mean of their solid-angle shells, and their means are over the atoms. The mean bond length averages each kind of bond's median. The formation energy is from the elements' crystals and molecules, whose runs had their own cutoff and k-meshes, with no correction.", "check_against_measurements": {"summary": "Against measurements on amorphous metals, this method's mean error, and its root-mean-square error in a change, were: density 3% high and 9% (31 cases); Young's modulus 9% low and 17% (58 cases, and 2 with no value). Over amorphous materials of all sorts, they were 1% high and 2% for 50 bond lengths, and 1% high and 13% for 53 coordination numbers. No formation energy or thermal conductivity was compared. Magnetisations were compared almost only for alloys rich in Fe, Co and Ni. The spins start parallel, so a dilute alloy can keep a moment here and really be no ferromagnet, as Co₄₅Y₅₅ did, with 0.12 T.", "properties": {"density": {"bar": "missed, with an error in a change of 9%, against a bar of 5.5% and 80% for predicting no change", "least_change_taken_as_resolved": "10%"}, "Young's modulus": {"bar": "missed, with an error in a change of 17% (20% among films), against a bar of 11% and 81% for predicting no change", "least_change_taken_as_resolved": "22%"}}}, "caution": "Some of these results are doubtful; see the notes after them.", "atoms_in_the_cell": {"Ni": 62, "Ti": 38}, "density_g_per_cm3": 7.135, "youngs_modulus_gpa": 130.681, "mean_coordination": 12.36, "mean_bond_length_angstrom": 2.63, "formation_energy_ev_per_atom": -0.318, "bulk_modulus_gpa": 178.044, "shear_modulus_gpa": 47.428, "failures": [], "structure_from_the_learned_potential": {"cubic_cell_side_angstrom": 10.843, "positions_angstrom": {"Ni": [[5.733, 3.832, 5.128], [8.971, 9.985, 2.943], [2.483, 6.065, 9.181], [5.592, 9.412, 0.039], [5.812, 2.988, 10.725], [5.886, 2.959, 2.387], [5.287, 7.048, 1.439], [9.103, 8.835, 5.063], [8.799, 5.46, 3.219], [10.468, 8.892, 9.306], [0.572, 9.391, 2.219], [1.221, 3.94, 8.58], [7.755, 9.371, 9.507], [10.354, 2.172, 8.2], [0.282, 6.515, 8.235], [2.85, 6.269, 0.876], [3.646, 0.058, 7.833], [4.83, 8.008, 3.957], [3.657, 7.975, 10.183], [9.508, 1.605, 3.475], [1.164, 10.654, 8.492], [4.735, 4.65, 1.24], [3.633, 2.192, 9.076], [9.574, 2.386, 5.906], [2.539, 9.494, 3.861], [9.932, 7.566, 2.885], [4.624, 10.456, 3.293], [7.138, 0.738, 2.951], [3.781, 2.049, 3.027], [10.246, 4.016, 4.339], [7.937, 2.672, 9.26], [5.672, 3.577, 8.516], [6.803, 7.279, 8.403], [9.551, 3.528, 1.93], [6.624, 9.652, 4.716], [8.192, 4.806, 5.564], [8.802, 6.839, 6.843], [10.324, 0.104, 6.757], [6.109, 0.173, 6.847], [7.687, 10.647, 0.677], [0.961, 3.026, 1.021], [1.667, 7.31, 2.858], [1.979, 5.874, 6.773], [0.523, 8.489, 4.523], [4.404, 5.858, 5.492], [0.945, 3.779, 6.148], [6.198, 5.433, 3.396], [4.2, 6.906, 7.729], [1.835, 9.945, 6.248], [9.435, 6.138, 0.862], [1.761, 5.237, 4.377], [3.488, 2.199, 0.689], [2.784, 0.941, 4.83], [7.672, 7.159, 2.165], [7.518, 5.004, 9.46], [7.127, 7.321, 10.732], [0.935, 10.232, 0.013], [0.621, 5.369, 10.492], [8.283, 0.82, 7.721], [4.465, 2.129, 6.761], [2.701, 4.0, 2.344], [5.738, 7.945, 6.271]], "Ti": [[3.77, 5.988, 3.1], [5.266, 0.751, 1.274], [7.121, 2.673, 6.782], [7.828, 2.101, 0.912], [2.892, 4.154, 10.51], [9.54, 0.339, 9.646], [6.11, 0.905, 9.234], [7.768, 3.243, 3.784], [1.755, 1.701, 6.927], [8.279, 0.457, 5.205], [0.976, 7.682, 0.171], [6.533, 9.12, 2.338], [7.208, 4.949, 1.133], [2.597, 7.542, 5.369], [10.727, 8.573, 6.913], [5.229, 9.044, 8.52], [9.232, 8.778, 0.777], [2.302, 8.461, 8.277], [9.829, 3.717, 10.365], [1.024, 2.612, 3.521], [3.329, 10.566, 10.184], [6.37, 5.471, 7.009], [5.527, 1.421, 4.627], [7.846, 9.186, 7.122], [0.329, 10.838, 4.429], [3.353, 3.504, 4.937], [2.268, 0.468, 2.049], [4.27, 9.834, 5.728], [0.509, 5.329, 2.18], [9.108, 6.877, 9.359], [1.31, 1.75, 9.965], [10.442, 6.263, 5.12], [9.643, 4.471, 7.49], [5.141, 5.91, 9.914], [7.426, 7.147, 4.63], [3.465, 8.713, 1.692], [10.352, 0.803, 1.464], [3.602, 4.322, 7.6]]}}, "structure_relaxed_by_dft": {"cubic_cell_side_angstrom": 10.83, "positions_angstrom": {"Ni": [[5.761, 3.806, 5.134], [8.926, 9.984, 2.942], [2.464, 6.055, 9.143], [5.596, 9.39, 0.032], [5.8, 3.007, 10.744], [5.845, 2.962, 2.439], [5.26, 7.062, 1.415], [9.16, 8.874, 5.085], [8.783, 5.438, 3.197], [10.374, 8.939, 9.252], [0.546, 9.394, 2.244], [1.222, 3.899, 8.572], [7.748, 9.34, 9.495], [10.314, 2.152, 8.209], [0.297, 6.555, 8.338], [2.83, 6.24, 0.876], [3.651, 0.076, 7.789], [4.868, 7.997, 3.925], [3.649, 7.951, 10.173], [9.499, 1.622, 3.468], [1.173, 10.681, 8.495], [4.738, 4.673, 1.264], [3.587, 2.192, 9.075], [9.64, 2.314, 5.896], [2.597, 9.488, 3.856], [9.869, 7.605, 2.937], [4.641, 10.463, 3.271], [7.115, 0.764, 2.944], [3.742, 1.99, 3.024], [10.242, 3.988, 4.342], [7.912, 2.629, 9.307], [5.635, 3.571, 8.531], [6.809, 7.237, 8.346], [9.547, 3.524, 1.883], [6.627, 9.657, 4.729], [8.186, 4.787, 5.55], [8.852, 6.826, 6.807], [10.268, 10.808, 6.841], [6.103, 0.192, 6.848], [7.681, 10.62, 0.693], [0.95, 3.03, 1.035], [1.637, 7.301, 2.843], [1.859, 5.839, 6.762], [0.593, 8.503, 4.516], [4.415, 5.857, 5.461], [0.979, 3.73, 6.104], [6.167, 5.486, 3.442], [4.179, 6.914, 7.686], [1.849, 9.933, 6.25], [9.417, 6.116, 0.834], [1.756, 5.203, 4.353], [3.472, 2.173, 0.703], [2.82, 0.946, 4.877], [7.661, 7.159, 2.134], [7.478, 4.963, 9.424], [7.064, 7.31, 10.686], [0.895, 10.198, 0.009], [0.674, 5.274, 10.532], [8.243, 0.801, 7.718], [4.485, 2.14, 6.762], [2.718, 3.988, 2.346], [5.763, 7.914, 6.234]], "Ti": [[3.746, 6.02, 3.083], [5.275, 0.768, 1.222], [7.158, 2.7, 6.838], [7.827, 2.113, 0.921], [2.958, 4.148, 10.469], [9.476, 0.35, 9.644], [6.025, 0.914, 9.179], [7.784, 3.261, 3.765], [1.789, 1.717, 6.981], [8.271, 0.459, 5.209], [0.982, 7.656, 0.089], [6.527, 9.121, 2.342], [7.168, 4.967, 1.142], [2.611, 7.515, 5.418], [10.77, 8.464, 6.882], [5.218, 9.005, 8.522], [9.243, 8.738, 0.773], [2.32, 8.504, 8.289], [9.748, 3.801, 10.29], [1.034, 2.591, 3.487], [3.289, 10.584, 10.178], [6.372, 5.461, 6.958], [5.518, 1.415, 4.641], [7.874, 9.182, 7.12], [0.333, 0.035, 4.519], [3.388, 3.511, 4.902], [2.234, 0.414, 2.046], [4.29, 9.789, 5.74], [0.473, 5.365, 2.2], [9.053, 6.867, 9.331], [1.261, 1.786, 9.974], [10.44, 6.274, 5.05], [9.738, 4.493, 7.425], [5.136, 5.927, 9.857], [7.484, 7.178, 4.617], [3.455, 8.737, 1.662], [10.327, 0.747, 1.498], [3.602, 4.338, 7.577]]}}, "notes_on_the_results": {"known_limit": "This method's moduli of metallic glasses are probably too high for r²SCAN, because DFT's stresses are taken along the ions' moves that a learned potential proposes. "}, "run_times": ["melt and quench on the learned potential PET-MAD-S 1.6 (with VASP's single points, to correct its pressure), 6 runs (100 atoms): 6,159 to 8,574 s each on 4 vCPUs (AMD EPYC, Intel Xeon).", "r²SCAN relaxation in VASP, 6 runs (100 atoms): 1,147 to 1,992 s each on 16 vCPUs (AMD EPYC, Intel Xeon).", "r²SCAN elastic constants in VASP, 6 runs (100 atoms): 1,169 to 2,724 s each on 16 vCPUs (AMD EPYC, Intel Xeon)."]}